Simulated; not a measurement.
{"formula": "Rb2YGaBr6", "space_group": "P2_1/c", "property": "band gap", "method": {"name": "HSE06, without phonons or spin–orbit coupling, but for the values that name the coupling", "program": "dft", "known_error": "In our tests on 31 oxides and halides of Zn, Cd, Ga, In, Ge, Sn or Sb, HSE06's gap was nearly always narrower than the measured one, by 0.55 eV on average."}, "notes": ["Coordinates of k are in the reciprocal axes of the conventional cell."], "structure": {"cell": {"a": 7.561, "b": 8.279, "c": 13.341, "beta": 123.08}, "sites": [["Rb", "4e", 0.2849, 0.0862, 0.7488], ["Y", "2a", 0, 0, 0], ["Ga", "2d", 0.5, 0, 0.5], ["Br", "4e", 0.1406, 0.0209, 0.2407], ["Br", "4e", 0.2183, 0.7081, 0.0468], ["Br", "4e", 0.3522, 0.1765, 0.0456]], "relaxed_in": "r²SCAN+rVV10", "starting_structure": "a calculated one from the Alexandria database"}, "values": {"band_gap_eV": 3.99, "gap_type": "indirect", "valence_top_at": "zone-boundary point k = (0, 0.5, 0.5)", "conduction_bottom_at": "zone-boundary point k = (0.5, 0, 0)", "least_direct_gap_eV": 4.06, "least_direct_gap_at": "zone-boundary point k = (0.5, 0, 0)", "band_gap_with_spin_orbit_eV": 3.96}, "ground_state": {"method": "r²SCAN+rVV10", "program": "dft", "energy_above_hull_meV_per_atom": 50, "band_gap_eV": 3.41, "magnetic_order": "none"}, "notes_on_the_results": {"notes": ["The gap with spin–orbit coupling is HSE06's, less the 0.03 eV that the coupling takes from the gap in r²SCAN on this structure."]}, "run_times": {"this_property": ["HSE06 single point with band energies (20 atoms, 8 k-points, bands at 6 k-points): 24 s on 16 vCPUs (Intel Xeon).", "r²SCAN single point (20 atoms, 18 k-points): 20 s on 4 vCPUs (Intel Xeon).", "r²SCAN single point (20 atoms, 60 k-points): 24 s on 16 vCPUs (Intel Xeon).", "r²SCAN single point with band energies, 3 runs (20 atoms, 18 k-points): from 14 s (bands at 31 k-points) to 22 s (bands at 57 k-points) on 16 vCPUs (Intel Xeon), summing to 50 s.", "r²SCAN+SOC single point with band energies (20 atoms, 18 k-points, with a search for the band edges over many further k-points): 37 s on 16 vCPUs (Intel Xeon).", "Together these used 37 vCPU-minutes.", "Of these, the runs added for a study of the band edges with spin–orbit coupling (methods run: r²SCAN, r²SCAN+SOC) used 31 vCPU-minutes.", "A calculation may also rest on runs that weren't added for it."]}}